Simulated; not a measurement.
{"formula": "HgGaAlSe2S2", "space_group": "C2", "property": "spin–orbit splittings at the band edges", "method": {"name": "r²SCAN with spin–orbit coupling", "program": "dft", "known_error": "In our tests on 11 semiconductors with no atom heavier than tellurium, r²SCAN's split-off energies were typically 5% under the measured ones (in Carrier and Wei, arXiv:cond-mat/0403409), while its gaps are usually too narrow, and its spin splittings have had only one test against measurement (Sakano et al., arXiv:1205.3005)."}, "notes": ["The bands, and so the gap, were made self-consistent with spin–orbit coupling, with no atom moved.", "The remaining notes are on the crystal's structure and ground state.", "The gap in r²SCAN+rVV10 is typically 20 to 30% too narrow, by our tests."], "caution": "Some of these results are doubtful; see the notes after them.", "structure": {"cell": {"a": 7.913, "b": 10.413, "c": 5.618, "beta": 133.74}, "sites": [["Hg", "2a", 0, 0, 0], ["Ga", "2a", 0, 0.5031, 0], ["Al", "2b", 0, 0.7436, 0.5], ["Se", "4c", 0.2194, 0.358, 0.4617], ["S", "4c", 0.2215, 0.6371, 0.9852]], "relaxed_in": "r²SCAN+rVV10", "starting_structure": "a calculated one from the Open Quantum Materials Database"}, "values": {"r²SCAN_gap_without_the_coupling_eV": 1.83, "r²SCAN_gap_with_the_coupling_eV": 1.79, "valence_top_at": "Γ", "conduction_bottom_at": "Γ", "valence_spin_splitting_meV": 0, "valence_spin_splitting_coefficient_α_eV_Å": 0.25, "conduction_spin_splitting_meV": 0, "conduction_spin_splitting_coefficient_α_eV_Å": 0.21}, "ground_state": {"method": "r²SCAN+rVV10", "program": "dft", "energy_above_hull_meV_per_atom": 31, "magnetic_order": "none"}, "notes_on_the_results": {"notes": ["Without the coupling, the valence edge at Γ has three levels within 343 meV. With it, the second pair of levels there lies 158 meV lower than the first, and the third 437 meV lower. The closest fit to one threefold level has a split-off energy of 235 meV. That doesn't count as a value, since levels so far apart may be unrelated, and fit by chance.", "Without the coupling, the conduction edge isn't a threefold level that lies clear of the other bands, so it gets no split-off energy.", "Spins at the valence edge: the band's two branches lie within 1 meV of each other. Near Γ they part by 2αk, with a linear coefficient α of 0.25 eV Å roughly along [1 0 3] and 0.05 across it. The spins keep mostly to one axis, roughly along [2 0 3]. Their component along it makes up 91% of their squared length, with each direction of k weighted by its splitting squared. Rashba's pattern makes up 28% of the spins' squared length, with the same weights.", "Spins at the conduction edge: the band's two branches lie within 1 meV of each other. Near Γ they part by 2αk, with a linear coefficient α of 0.21 eV Å across [0 1 0] and next to nothing along it. The spins circle round the point at right angles to k, in Rashba's pattern. Their component along any one axis makes up at most 57% of their squared length, with each direction of k weighted by its splitting squared. Rashba's pattern makes up 98% of the spins' squared length, with the same weights."]}, "run_times": {"this_property": ["r²SCAN single point, 2 runs (7 atoms): 10 s (60 k-points) and 32 s (245 k-points) on 4 vCPUs (Intel Xeon).", "r²SCAN single point with band energies, 2 runs (7 atoms, 60 k-points): 12 s (bands at 5 k-points) and 38 s (bands at 121 k-points) on 4 vCPUs (Intel Xeon).", "r²SCAN+SOC single point with band energies (7 atoms, 60 k-points, with a search for the band edges over many further k-points): 20 s on 16 vCPUs (Intel Xeon).", "Together these used 11 vCPU-minutes."]}}